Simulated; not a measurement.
{"series": "On fluorinated bixbyite In₂O₃(111), with 3.4 F per nm², one In atom takes 3 of an anionic ligand in exchange for the surface's halide", "what_changes": "the ligand", "about": "These values are gathered from the members' own records, and the series may have further members that aren't given here. A pair of members is compared in the methods that have both. The methods disagree on it if two put it in opposite orders, each by more than any stated margin, and it's otherwise too close to tell if one is within that margin. Signs are counted likewise. A percentage is null where the mean size is within the margin. Agreement between methods doesn't show that they're right.", "quantities": [{"quantity": "the energy to take up the last ligand from its acid, in eV", "methods_and_checks": ["A model of a step in thermal atomic layer etching. Materials and reagents are varied systematically, so this pair needn't be a known or workable etch. Each value is the energy of its equation's right side less the left, so a large positive one is a very unfavourable step. What isn't in square brackets is a gas. Each gas is the one written molecule, though some would condense or form dimers, as those of Al and Ga do strongly. Plane-wave PAW DFT, with no zero-point terms. Learned potentials proposed the structures, r²SCAN+rVV10 converged them, and any other method is a single point on those. RPBE has no dispersion term, so can put a state that dispersion binds, as it does a large adsorbed molecule, far too high. This sort missed our check against the temperatures at which chlorosilanes and TiCl₄ begin to etch fluoride powders, which tests only an order. Over 17 cases, the energy of an atom's whole removal from one flat face in r²SCAN+rVV10 put 28 of 38 like pairs (74%) in the measured order, where the mark was 75% and chance gives 50%. Those cases rest on seven slabs, and no other ligand or sort of surface was tested. With two or more ligands on the atom, one search alone can miss a far lower form. "], "members": [{"member": "Br", "note": "[In with 2 Br] + HBr → [In with 3 Br] + HF. By a learned potential, the surface with 3 Br on its In atom and 3 F fewer is metastable by about 0.8 eV.", "r²SCAN+rVV10": -0.39, "HSE06-D3(BJ)": -0.68, "rev-vdW-DF2": -0.38, "RPBE": -0.15, "ωB97M-V": -0.45}, {"member": "CH₃", "note": "[In with 2 CH₃] + CH₄ → [In with 3 CH₃] + HF. With 2 CH₃, the In atom has moved 6.3 Å from its site, and is already partly removed. With 3 CH₃, the In atom has moved 6.3 Å from its site, and is already partly removed. By a learned potential, the surface with 2 CH₃ on its In atom and 2 F fewer is metastable by about 3.6 eV.", "r²SCAN+rVV10": 2.29, "HSE06-D3(BJ)": 2.08, "rev-vdW-DF2": 2.22, "ωB97M-V": 2.17}, {"member": "CH₃COO", "note": "[In with 2 CH₃COO] + CH₃COOH → [In with 3 CH₃COO] + HF. By a learned potential, the surface with 3 CH₃COO on its In atom and 3 F fewer is metastable by about 1.2 eV.", "r²SCAN+rVV10": -0.14, "HSE06-D3(BJ)": -0.19, "rev-vdW-DF2": -0.02, "RPBE": 0.64, "ωB97M-V": -0.21}, {"member": "Cl", "note": "[In with 2 Cl] + HCl → [In with 3 Cl] + HF. By a learned potential, the surface with 3 Cl on its In atom and 3 F fewer is metastable by about 0.6 eV.", "r²SCAN+rVV10": -0.28, "HSE06-D3(BJ)": -0.49, "rev-vdW-DF2": -0.28, "RPBE": -0.08, "ωB97M-V": -0.33}, {"member": "C₂H₅", "note": "No reliable value was found."}, {"member": "H", "note": "[In with 2 H] + H₂ → [In with 3 H] + HF. By a learned potential, the surface with 3 H on its In atom and 3 F fewer is metastable by about 2.7 eV.", "r²SCAN+rVV10": 1.65, "HSE06-D3(BJ)": 1.35, "rev-vdW-DF2": 1.45, "RPBE": 1.26, "ωB97M-V": 1.58}, {"member": "HCOO", "note": "[In with 2 HCOO] + HCOOH → [In with 3 HCOO] + HF. By a learned potential, the surface with 3 HCOO on its In atom and 3 F fewer is metastable by about 1.6 eV.", "r²SCAN+rVV10": 0.0, "HSE06-D3(BJ)": -0.04, "rev-vdW-DF2": 0.11, "RPBE": 0.59, "ωB97M-V": -0.06}, {"member": "I", "note": "[In with 2 I] + HI → [In with 3 I] + HF. By a learned potential, the surface with 2 I on its In atom and 2 F fewer is metastable by about 1.0 eV.", "HSE06-D3(BJ)": -0.72, "rev-vdW-DF2": -0.33, "RPBE": -0.03, "ωB97M-V": -0.39}, {"member": "Me₂amd", "note": "[In with 2 Me₂amd] + H(Me₂amd) → [In with 3 Me₂amd] + HF. With 2 Me₂amd, 1 of the surface's own F has gone to a new site, and that state's energy includes this, on which the methods can differ much. With 3 Me₂amd, the In atom has moved 6.2 Å from its site, and is already partly removed. Me₂amd is N,N'-dimethylacetamidinate. By a learned potential, the surface with 3 Me₂amd on its In atom and 3 F fewer is metastable by about 2.4 eV.", "r²SCAN+rVV10": 1.8, "HSE06-D3(BJ)": 1.71, "rev-vdW-DF2": 1.46, "RPBE": 2.03, "ωB97M-V": 1.83}, {"member": "NH₂", "note": "[In with 2 NH₂] + NH₃ → [In with 3 NH₂] + HF.", "r²SCAN+rVV10": 0.92, "HSE06-D3(BJ)": 0.74, "rev-vdW-DF2": 0.82, "RPBE": 0.95, "ωB97M-V": 0.86}, {"member": "NMe₂", "note": "[In with 2 NMe₂] + HNMe₂ → [In with 3 NMe₂] + HF. NMe₂ is dimethylamide. By a learned potential, the surface with 2 NMe₂ on its In atom and 2 F fewer is metastable by about 0.9 eV.", "r²SCAN+rVV10": 1.44, "HSE06-D3(BJ)": 1.32, "rev-vdW-DF2": 1.35, "RPBE": 2.12, "ωB97M-V": 1.4}, {"member": "OCH₃", "note": "[In with 2 OCH₃] + CH₃OH → [In with 3 OCH₃] + HF.", "r²SCAN+rVV10": 0.19, "HSE06-D3(BJ)": 0.12, "rev-vdW-DF2": 0.13, "RPBE": 0.48, "ωB97M-V": 0.15}, {"member": "OH", "note": "[In with 2 OH] + H₂O → [In with 3 OH] + HF.", "r²SCAN+rVV10": 0.26, "HSE06-D3(BJ)": 0.21, "rev-vdW-DF2": 0.23, "RPBE": 0.34, "ωB97M-V": 0.23}, {"member": "OiPr", "note": "[In with 2 OiPr] + iPrOH → [In with 3 OiPr] + HF. OiPr is isopropoxide.", "r²SCAN+rVV10": 0.17, "HSE06-D3(BJ)": 0.11, "rev-vdW-DF2": 0.22, "RPBE": 1.06, "ωB97M-V": 0.08}, {"member": "acac", "note": "[In with 2 acac] + Hacac → [In with 3 acac] + HF. With 2 acac, 2 of the surface's own F have gone to new sites, and that state's energy includes this, on which the methods can differ much. With 3 acac, 3 of the surface's own F have gone to new sites, and that state's energy includes this, on which the methods can differ much. acac is acetylacetonate. By a learned potential, the surface with 3 acac on its In atom and 3 F fewer is metastable by about 1.6 eV.", "r²SCAN+rVV10": 0.58, "HSE06-D3(BJ)": 0.5, "rev-vdW-DF2": 0.76, "RPBE": 2.02, "ωB97M-V": 0.43}, {"member": "dmae", "note": "[In with 2 dmae] + Hdmae → [In with 3 dmae] + HF. With 2 dmae, 2 of the surface's own F have gone to new sites, and that state's energy includes this, on which the methods can differ much. With 3 dmae, 3 of the surface's own F have gone to new sites, and that state's energy includes this, on which the methods can differ much. dmae is 2-dimethylaminoethoxide. By a learned potential, the surface with 3 dmae on its In atom and 3 F fewer is metastable by about 0.7 eV.", "r²SCAN+rVV10": 0.13, "HSE06-D3(BJ)": -0.03, "ωB97M-V": 0.03}, {"member": "hfac", "note": "No reliable value was found."}, {"member": "tfac", "note": "[In with 2 tfac] + Htfac → [In with 3 tfac] + HF. With 2 tfac, 2 of the surface's own F have gone to new sites, and that state's energy includes this, on which the methods can differ much. With 3 tfac, 3 of the surface's own F have gone to new sites, and that state's energy includes this, on which the methods can differ much. tfac is trifluoroacetylacetonate. By a learned potential, the surface with 2 tfac on its In atom and 2 F fewer is metastable by about 1.1 eV.", "r²SCAN+rVV10": 0.48, "HSE06-D3(BJ)": 0.46, "rev-vdW-DF2": 0.71, "RPBE": 2.11, "ωB97M-V": 0.36}]}, {"quantity": "the energy for the atom to leave with its ligands, in eV", "methods_and_checks": ["A model of a step in thermal atomic layer etching. Materials and reagents are varied systematically, so this pair needn't be a known or workable etch. Each value is the energy of its equation's right side less the left, so a large positive one is a very unfavourable step. What isn't in square brackets is a gas. Each gas is the one written molecule, though some would condense or form dimers, as those of Al and Ga do strongly. Plane-wave PAW DFT, with no zero-point terms. Learned potentials proposed the structures, r²SCAN+rVV10 converged them, and any other method is a single point on those. RPBE has no dispersion term, so can put a state that dispersion binds, as it does a large adsorbed molecule, far too high. This sort missed our check against the temperatures at which chlorosilanes and TiCl₄ begin to etch fluoride powders, which tests only an order. Over 17 cases, the energy of an atom's whole removal from one flat face in r²SCAN+rVV10 put 28 of 38 like pairs (74%) in the measured order, where the mark was 75% and chance gives 50%. Those cases rest on seven slabs, and no other ligand or sort of surface was tested. With two or more ligands on the atom, one search alone can miss a far lower form. "], "members": [{"member": "Br", "note": "[In with 3 Br] → [vacancy] + InBr₃. By a learned potential, the surface with 3 Br on its In atom and 3 F fewer is metastable by about 0.8 eV.", "r²SCAN+rVV10": 5.54, "HSE06-D3(BJ)": 5.57, "rev-vdW-DF2": 4.48, "RPBE": 2.21, "ωB97M-V": 5.66}, {"member": "CH₃", "note": "[In with 3 CH₃] → [vacancy] + In(CH₃)₃. With 3 CH₃, the In atom has moved 6.3 Å from its site, and is already partly removed. By a learned potential, the surface with 3 CH₃ on its In atom and 3 F fewer is metastable by about 3.5 eV.", "r²SCAN+rVV10": 1.62, "HSE06-D3(BJ)": 1.61, "RPBE": 0.01, "ωB97M-V": 1.61}, {"member": "CH₃COO", "note": "[In with 3 CH₃COO] → [vacancy] + In(CH₃COO)₃. By a learned potential, the surface with 3 CH₃COO on its In atom and 3 F fewer is metastable by about 1.2 eV.", "r²SCAN+rVV10": 5.5, "HSE06-D3(BJ)": 5.33, "rev-vdW-DF2": 4.29, "RPBE": 1.33, "ωB97M-V": 5.82}, {"member": "Cl", "note": "[In with 3 Cl] → [vacancy] + InCl₃. By a learned potential, the surface with 3 Cl on its In atom and 3 F fewer is metastable by about 0.6 eV.", "r²SCAN+rVV10": 5.78, "HSE06-D3(BJ)": 5.65, "rev-vdW-DF2": 4.73, "RPBE": 2.57, "ωB97M-V": 5.88}, {"member": "C₂H₅", "note": "[In with 3 C₂H₅] → [vacancy] + In(C₂H₅)₃. With 3 C₂H₅, the In atom has moved 6.5 Å from its site, and is already partly removed. By a learned potential, the surface with 3 C₂H₅ on its In atom and 3 F fewer is metastable by about 2.9 eV.", "r²SCAN+rVV10": 1.82, "HSE06-D3(BJ)": 1.86, "rev-vdW-DF2": 1.33, "RPBE": -0.17}, {"member": "H", "note": "[In with 3 H] → [vacancy] + InH₃. By a learned potential, the surface with 3 H on its In atom and 3 F fewer is metastable by about 2.7 eV.", "r²SCAN+rVV10": 2.99, "HSE06-D3(BJ)": 2.84, "rev-vdW-DF2": 2.42, "RPBE": 1.24, "ωB97M-V": 2.85}, {"member": "HCOO", "note": "[In with 3 HCOO] → [vacancy] + In(HCOO)₃. By a learned potential, the surface with 3 HCOO on its In atom and 3 F fewer is metastable by about 1.6 eV.", "r²SCAN+rVV10": 5.17, "HSE06-D3(BJ)": 4.99, "rev-vdW-DF2": 3.96, "RPBE": 1.38, "ωB97M-V": 5.47}, {"member": "I", "note": "[In with 3 I] → [vacancy] + InI₃. By a learned potential, the surface with 3 I on its In atom and 3 F fewer is metastable by about 0.6 eV.", "r²SCAN+rVV10": 5.07, "HSE06-D3(BJ)": 5.34, "rev-vdW-DF2": 4.07, "RPBE": 1.62, "ωB97M-V": 5.24}, {"member": "Me₂amd", "note": "[In with 3 Me₂amd] → [vacancy] + In(Me₂amd)₃. With 3 Me₂amd, the In atom has moved 6.2 Å from its site, and is already partly removed. By a learned potential, the surface with 3 Me₂amd on its In atom and 3 F fewer is metastable by about 2.4 eV.", "r²SCAN+rVV10": 3.57, "HSE06-D3(BJ)": 3.48, "rev-vdW-DF2": 2.75, "ωB97M-V": 3.83}, {"member": "NH₂", "note": "[In with 3 NH₂] → [vacancy] + In(NH₂)₃.", "r²SCAN+rVV10": 5.91, "HSE06-D3(BJ)": 5.72, "rev-vdW-DF2": 4.98, "RPBE": 3.1, "ωB97M-V": 5.97}, {"member": "NMe₂", "note": "[In with 3 NMe₂] → [vacancy] + In(NMe₂)₃. By a learned potential, the surface with 3 NMe₂ on its In atom and 3 F fewer is metastable by about 0.7 eV.", "r²SCAN+rVV10": 5.03, "HSE06-D3(BJ)": 4.78, "rev-vdW-DF2": 4.0, "RPBE": 0.78, "ωB97M-V": 5.15}, {"member": "OCH₃", "note": "[In with 3 OCH₃] → [vacancy] + In(OCH₃)₃.", "r²SCAN+rVV10": 7.33, "HSE06-D3(BJ)": 6.98, "rev-vdW-DF2": 6.28, "RPBE": 3.91, "ωB97M-V": 7.48}, {"member": "OH", "note": "[In with 3 OH] → [vacancy] + In(OH)₃.", "r²SCAN+rVV10": 6.93, "HSE06-D3(BJ)": 6.51, "rev-vdW-DF2": 5.82, "RPBE": 3.95, "ωB97M-V": 7.0}, {"member": "OiPr", "note": "[In with 3 OiPr] → [vacancy] + In(OiPr)₃.", "r²SCAN+rVV10": 7.44, "HSE06-D3(BJ)": 7.15, "rev-vdW-DF2": 6.21, "RPBE": 2.78, "ωB97M-V": 7.73}, {"member": "acac", "note": "[In with 3 acac] → [vacancy] + In(acac)₃. With 3 acac, 3 of the surface's own F have gone to new sites, and that state's energy includes this, on which the methods can differ much. By a learned potential, the surface with 3 acac on its In atom and 3 F fewer is metastable by about 1.6 eV.", "r²SCAN+rVV10": 4.48, "HSE06-D3(BJ)": 4.4, "rev-vdW-DF2": 3.25, "RPBE": -1.11, "ωB97M-V": 4.79}, {"member": "dmae", "note": "[In with 3 dmae] → [vacancy] + In(dmae)₃. With 3 dmae, 3 of the surface's own F have gone to new sites, and that state's energy includes this, on which the methods can differ much. By a learned potential, the surface with 3 dmae on its In atom and 3 F fewer is metastable by about 0.7 eV.", "r²SCAN+rVV10": 6.69, "HSE06-D3(BJ)": 6.63, "rev-vdW-DF2": 5.29, "ωB97M-V": 6.96}, {"member": "hfac", "note": "No reliable value was found."}, {"member": "tfac", "note": "[In with 3 tfac] → [vacancy] + In(tfac)₃. With 3 tfac, 3 of the surface's own F have gone to new sites, and that state's energy includes this, on which the methods can differ much. By a learned potential, the surface with 3 tfac on its In atom and 3 F fewer is metastable by about 1.0 eV.", "r²SCAN+rVV10": 4.34, "HSE06-D3(BJ)": 4.1, "rev-vdW-DF2": 2.96, "ωB97M-V": 4.57}]}, {"quantity": "the energy of the whole removal from this site, in eV", "methods_and_checks": ["A model of a step in thermal atomic layer etching. Materials and reagents are varied systematically, so this pair needn't be a known or workable etch. Each value is the energy of its equation's right side less the left, so a large positive one is a very unfavourable step. What isn't in square brackets is a gas. Each gas is the one written molecule, though some would condense or form dimers, as those of Al and Ga do strongly. Plane-wave PAW DFT, with no zero-point terms. Learned potentials proposed the structures, r²SCAN+rVV10 converged them, and any other method is a single point on those. RPBE has no dispersion term, so can put a state that dispersion binds, as it does a large adsorbed molecule, far too high. This sort missed our check against the temperatures at which chlorosilanes and TiCl₄ begin to etch fluoride powders, which tests only an order. Over 17 cases, the energy of an atom's whole removal from one flat face in r²SCAN+rVV10 put 28 of 38 like pairs (74%) in the measured order, where the mark was 75% and chance gives 50%. Those cases rest on seven slabs, and no other ligand or sort of surface was tested. With two or more ligands on the atom, one search alone can miss a far lower form. "], "members": [{"member": "Br", "note": "[surface] + 3 HBr → [vacancy] + InBr₃ + 3 HF.", "r²SCAN+rVV10": 4.15, "HSE06-D3(BJ)": 3.36, "rev-vdW-DF2": 3.14, "RPBE": 1.56, "ωB97M-V": 4.12}, {"member": "CH₃", "note": "[surface] + 3 CH₄ → [vacancy] + In(CH₃)₃ + 3 HF.", "r²SCAN+rVV10": 9.39, "HSE06-D3(BJ)": 8.47, "rev-vdW-DF2": 8.08, "RPBE": 6.51, "ωB97M-V": 9.13}, {"member": "CH₃COO", "note": "[surface] + 3 CH₃COOH → [vacancy] + In(CH₃COO)₃ + 3 HF.", "r²SCAN+rVV10": 5.06, "HSE06-D3(BJ)": 4.7, "rev-vdW-DF2": 4.19, "RPBE": 2.99, "ωB97M-V": 5.16}, {"member": "Cl", "note": "[surface] + 3 HCl → [vacancy] + InCl₃ + 3 HF.", "r²SCAN+rVV10": 4.8, "HSE06-D3(BJ)": 4.07, "rev-vdW-DF2": 3.78, "RPBE": 2.2, "ωB97M-V": 4.76}, {"member": "C₂H₅", "note": "[surface] + 3 C₂H₆ → [vacancy] + In(C₂H₅)₃ + 3 HF.", "r²SCAN+rVV10": 9.6, "HSE06-D3(BJ)": 8.71, "rev-vdW-DF2": 8.26, "RPBE": 6.82, "ωB97M-V": 9.38}, {"member": "H", "note": "[surface] + 3 H₂ → [vacancy] + InH₃ + 3 HF.", "r²SCAN+rVV10": 7.97, "HSE06-D3(BJ)": 6.96, "rev-vdW-DF2": 6.8, "RPBE": 5.03, "ωB97M-V": 7.65}, {"member": "HCOO", "note": "[surface] + 3 HCOOH → [vacancy] + In(HCOO)₃ + 3 HF.", "r²SCAN+rVV10": 5.12, "HSE06-D3(BJ)": 4.79, "rev-vdW-DF2": 4.25, "RPBE": 3.02, "ωB97M-V": 5.25}, {"member": "I", "note": "[surface] + 3 HI → [vacancy] + InI₃ + 3 HF.", "r²SCAN+rVV10": 3.76, "HSE06-D3(BJ)": 2.9, "rev-vdW-DF2": 2.77, "RPBE": 1.2, "ωB97M-V": 3.76}, {"member": "Me₂amd", "note": "[surface] + 3 H(Me₂amd) → [vacancy] + In(Me₂amd)₃ + 3 HF.", "r²SCAN+rVV10": 6.04, "HSE06-D3(BJ)": 5.45, "rev-vdW-DF2": 5.06, "RPBE": 4.09, "ωB97M-V": 6.08}, {"member": "NH₂", "note": "[surface] + 3 NH₃ → [vacancy] + In(NH₂)₃ + 3 HF.", "r²SCAN+rVV10": 8.28, "HSE06-D3(BJ)": 7.56, "rev-vdW-DF2": 7.02, "RPBE": 5.54, "ωB97M-V": 8.16}, {"member": "NMe₂", "note": "[surface] + 3 HNMe₂ → [vacancy] + In(NMe₂)₃ + 3 HF.", "r²SCAN+rVV10": 8.45, "HSE06-D3(BJ)": 7.77, "rev-vdW-DF2": 7.16, "RPBE": 6.0, "ωB97M-V": 8.42}, {"member": "OCH₃", "note": "[surface] + 3 CH₃OH → [vacancy] + In(OCH₃)₃ + 3 HF.", "r²SCAN+rVV10": 7.71, "HSE06-D3(BJ)": 7.17, "rev-vdW-DF2": 6.47, "RPBE": 5.04, "ωB97M-V": 7.76}, {"member": "OH", "note": "[surface] + 3 H₂O → [vacancy] + In(OH)₃ + 3 HF.", "r²SCAN+rVV10": 7.54, "HSE06-D3(BJ)": 6.97, "rev-vdW-DF2": 6.32, "RPBE": 4.77, "ωB97M-V": 7.53}, {"member": "OiPr", "note": "[surface] + 3 iPrOH → [vacancy] + In(OiPr)₃ + 3 HF.", "r²SCAN+rVV10": 7.42, "HSE06-D3(BJ)": 6.91, "rev-vdW-DF2": 6.23, "RPBE": 5.06, "ωB97M-V": 7.48}, {"member": "acac", "note": "[surface] + 3 Hacac → [vacancy] + In(acac)₃ + 3 HF.", "r²SCAN+rVV10": 4.96, "HSE06-D3(BJ)": 4.56, "rev-vdW-DF2": 4.27, "RPBE": 3.23, "ωB97M-V": 4.87}, {"member": "dmae", "note": "[surface] + 3 Hdmae → [vacancy] + In(dmae)₃ + 3 HF.", "r²SCAN+rVV10": 5.7, "HSE06-D3(BJ)": 5.38, "rev-vdW-DF2": 4.81, "RPBE": 4.48, "ωB97M-V": 5.74}, {"member": "hfac", "note": "[surface] + 3 Hhfac → [vacancy] + In(hfac)₃ + 3 HF.", "r²SCAN+rVV10": 4.6, "HSE06-D3(BJ)": 4.26, "rev-vdW-DF2": 3.95, "RPBE": 3.0, "ωB97M-V": 4.62}, {"member": "tfac", "note": "[surface] + 3 Htfac → [vacancy] + In(tfac)₃ + 3 HF.", "r²SCAN+rVV10": 4.81, "HSE06-D3(BJ)": 4.45, "rev-vdW-DF2": 4.15, "RPBE": 3.24, "ωB97M-V": 4.72}], "agreement": {"margin": 0.03, "all methods but RPBE": {"on_each_member's_sign": {"agree": 18, "disagree": 0}, "on_each_pair's_order": {"agree": 147, "disagree": 4, "too_close_to_tell": 2}}, "all methods": {"on_each_member's_sign": {"agree": 18, "disagree": 0}, "on_each_pair's_order": {"agree": 137, "disagree": 9, "too_close_to_tell": 7}}, "HSE06-D3(BJ) against r²SCAN+rVV10": {"on_each_member's_sign": {"agree": 18, "disagree": 0}, "on_each_pair's_order": {"agree": 149, "disagree": 2, "too_close_to_tell": 2}, "mean_difference": -0.607, "mean_absolute_difference_as_percent_of_the_mean_size": 9.5, "mean_absolute_difference_in_changes_between_members_as_percent_of_their_mean_size": 12.3}, "rev-vdW-DF2 against r²SCAN+rVV10": {"on_each_member's_sign": {"agree": 18, "disagree": 0}, "on_each_pair's_order": {"agree": 149, "disagree": 2, "too_close_to_tell": 2}, "mean_difference": -1.04, "mean_absolute_difference_as_percent_of_the_mean_size": 16.2, "mean_absolute_difference_in_changes_between_members_as_percent_of_their_mean_size": 12.2}, "ωB97M-V against r²SCAN+rVV10": {"on_each_member's_sign": {"agree": 18, "disagree": 0}, "on_each_pair's_order": {"agree": 151, "disagree": 1, "too_close_to_tell": 1}, "mean_difference": -0.0428, "mean_absolute_difference_as_percent_of_the_mean_size": 1.4, "mean_absolute_difference_in_changes_between_members_as_percent_of_their_mean_size": 6.3}, "RPBE against r²SCAN+rVV10": {"on_each_member's_sign": {"agree": 18, "disagree": 0}, "on_each_pair's_order": {"agree": 138, "disagree": 7, "too_close_to_tell": 8}, "mean_difference": -2.31, "mean_absolute_difference_as_percent_of_the_mean_size": 36.0, "mean_absolute_difference_in_changes_between_members_as_percent_of_their_mean_size": 27.1}}}]}